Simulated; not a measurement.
{"formula": "In5Ga2", "space_group": "P4/mbm", "property": "plasma frequency and Fermi velocity", "method": {"name": "r²SCAN", "program": "The DFT code and BoltzTraP2 26.3.1", "known_error": "In our tests on 28 metals, its plasma frequencies missed the measured ones by 13% in the median and were mostly too high, most of all in the magnets Fe and FeSn, at 1.7 and 2.6 times the measured."}, "notes": ["BoltzTraP2 interpolated the bands from 7462 irreducible k-points. The sums over the Fermi surface are at 300 K, without spin–orbit coupling. The plasma frequency is Drude's, unscreened. All electrons are taken to have one mean free path λ, which isn't calculated. Correlations that make electrons heavier are left out."], "caution": "The crystal's structure or ground state is in some doubt; see the notes after the results.", "structure": {"cell": {"a": 10.451, "c": 3.148}, "sites": [["In", "2c", 0, 0.5, 0.5], ["In", "8j", 0.0691, 0.2024, 0.5], ["Ga", "4g", 0.1783, 0.6783, 0]], "relaxed_in": "r²SCAN", "starting_structure": "a calculated one from the Open Quantum Materials Database"}, "values": {"plasma_frequency_eV": 7.55, "rms_fermi_velocity_1e5_m_per_s": 11.0, "resistivity_times_mean_free_path_1e-16_ohm_m2": 10.0, "lowest_plasma_frequency_eV": 7.38, "highest_plasma_frequency_eV": 7.64, "resistivity_times_mean_free_path_along_best_axis_1e-16_ohm_m2": 9.98, "resistivity_times_mean_free_path_along_worst_axis_1e-16_ohm_m2": 10.1}, "ground_state": {"method": "r²SCAN", "program": "dft", "energy_above_hull_meV_per_atom": 81, "magnetic_order": "none"}, "notes_on_the_results": {"notes": ["The plasma frequency is 7.64 eV in the ab plane and 7.38 along c, with a root mean square of 7.55. On their own k-mesh, these sums have 0.44 states per eV and atom at the Fermi level.", "The resistivity times λ is 9.98 × 10⁻¹⁶ Ω m² in the ab plane and 10.1 along c, with a harmonic mean of 10.0.", "The remaining notes are on the crystal's structure and ground state.", "Another structure of this formula, one from Alexandria in space group P-1, lies 19 meV per atom below the crystal."]}, "run_times": {"this_property": ["r²SCAN single point with band energies, 18 runs (14 atoms, 126 k-points): from 14 s (bands at 435 k-points) to 2.8 min (bands at 1,428 k-points) on 16 vCPUs, summing to 19 min.", "BoltzTraP2, band interpolation and Boltzmann transport, 6 runs (14 atoms, 11 bands): from 8 s (42 irreducible k-points) to 1.8 min (2,855 irreducible k-points) on 4 vCPUs (AMD EPYC), summing to 3.4 min.", "BoltzTraP2, band interpolation and Boltzmann transport (14 atoms, 11 bands, 7,462 irreducible k-points): 6.2 min on 32 vCPUs (AMD EPYC).", "Together these used 8.5 vCPU-hours."]}}